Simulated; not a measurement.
{"formula": "K2TbTmTe4", "space_group": "P2/m", "property": "relaxed structure and formation energy", "method": {"name": "r²SCAN+rVV10", "program": "our DFT code"}, "notes": ["A learned potential took the relaxation's first steps, and DFT finished it. No distortion of lower symmetry was looked for, except any that an order of spins or orbitals brings, so the crystal may be unstable against one.", "The values with spin–orbit coupling rest on a further run, with no atom moved. All the others leave it out. In our tests on six compounds, our DFT code and VASP differed by 0.01 eV per atom on average in the coupling's effect on the formation energy.", "The hull is built from a list of measured and predicted phases of these elements, in the same method. Most of those were relaxed by a learned potential and then loosely by DFT, which in a few left the potential's cell as it was.", "A label such as K1 counts that element's sites, in the structure's order.", "The formation energy is relative to bcc K, hcp Tb (taken without spin, though weak 5d moments would lower that metal by about 20 meV per atom in r²SCAN with 4f frozen), hcp Tm (taken without spin, though weak 5d moments would lower that metal by about 25 meV per atom in r²SCAN with 4f frozen) and trigonal Te.", "Our list of phases has no other structure of this formula, so none was compared.", "Tb and Tm are calculated as trivalent, with their 4f electrons held in the core, so those moments and levels are left out. Their PAW files are pslibrary's, regenerated with an added f projector that was set by agreement with VASP.", "Holding 4f in the core leaves false steps in formation energy from one lanthanide to the next. The energy above the hull mostly cancels these steps. A frozen 4f shell overstates the lanthanides' contraction. In our r²SCAN tests against measured cells, insulators' volumes were typically 2% too large with Pr or Nd and 1 to 2% too small with Dy to Tm, against 0.5% too large with Y, La or Lu. Tm's empty 4f level may really lie below the conduction band, and narrow the gap.", "The gap in r²SCAN+rVV10 is typically 20 to 30% too narrow, by our tests.", "With spin–orbit coupling a gap in r²SCAN+rVV10 is usually too narrow, so it needn't be nearer the real one than the gap without.", "Its values with spin–orbit coupling are our DFT code's without it, plus the changes that VASP finds in r²SCAN, since our DFT code can't add it with our PAW files that hold 4f electrons in the core."], "values": {"formation_energy_eV_per_atom": -1.645, "energy_above_hull_meV_per_atom": 1, "band_gap_eV": 1.55, "gap_is_direct": true, "least_direct_gap_eV": 1.55, "density_g_per_cm3": 5.51, "volume_Å3_per_atom": 34.52, "magnetic_order_without_4f_moments": "none", "formation_energy_with_spin_orbit_eV_per_atom": -1.631, "band_gap_with_spin_orbit_eV": 1.25, "least_direct_gap_with_spin_orbit_eV": 1.25, "dimensions_of_bonding": 3, "is_polar": false, "nearest_neighbours_Å": {"Tm–Te": 3.06, "Tb–Te": 3.09, "K–Te": 3.46}, "neighbours": {"K1": "6 Te at 3.49 Å [KTe₆ octahedron, angles 79 to 101°]", "K2": "6 Te at 3.46 Å [KTe₆ octahedron, angles 79 to 101°]", "Tb": "6 Te (4 at 3.09 and 2 at 3.10 Å) [TbTe₆ octahedron]", "Tm": "6 Te at 3.06 Å [TmTe₆ octahedron]", "Te1": "1 Tm at 3.06 Å, 2 Tb at 3.09 Å and 3 K (2 at 3.46 and 1 at 3.49 Å)", "Te2": "2 Tm at 3.06 Å, 1 Tb at 3.10 Å and 3 K (1 at 3.46 and 2 at 3.49 Å)"}, "lowest_mixture_of_other_formulas": [{"formula": "KTbTe2", "space_group": "R-3m", "share_of_atoms": 0.5, "formation_energy_eV_per_atom": -1.663, "structure_is_by_analogy": true}, {"formula": "KTmTe2", "space_group": "R-3m", "share_of_atoms": 0.5, "formation_energy_eV_per_atom": -1.629, "structure_is_by_analogy": true}], "energy_above_that_mixture_meV_per_atom": 1}, "structure": {"cell": {"a": 7.688, "b": 4.436, "c": 8.494, "beta": 107.57}, "sites": [["K", "1a", 0, 0, 0], ["K", "1e", 0.5, 0.5, 0], ["Tb", "1f", 0, 0.5, 0.5], ["Tm", "1g", 0.5, 0, 0.5], ["Te", "2m", 0.2408, 0, 0.7114], ["Te", "2n", 0.2669, 0.5, 0.2905]], "relaxed_in": "r²SCAN+rVV10", "before_relaxation": {"source": "a calculated one from the Alexandria database", "space_group": "P2/m", "cell": {"a": 7.762, "b": 4.482, "c": 8.637, "beta": 107.42}, "sites": [["K", "1a", 0, 0, 0], ["K", "1e", 0.5, 0.5, 0], ["Tb", "1f", 0, 0.5, 0.5], ["Tm", "1g", 0.5, 0, 0.5], ["Te", "2m", 0.2395, 0, 0.7085], ["Te", "2n", 0.2678, 0.5, 0.2932]]}}, "notes_on_the_results": {"notes": ["Through its 6 Te, Tb shares edges with 2 Tb and 4 Tm. Through its 6 Te, Tm shares edges with 4 Tb and 2 Tm. That count leaves out K.", "No moments survive from a start with parallel spins.", "The band gap is direct, at Γ. The conduction bands are as low at the zone-boundary point k = (0.5, 0.5, −0.5), to within 0.01 eV. Here k is in the reciprocal axes of the conventional cell.", "In VASP's r²SCAN, the gap with spin–orbit coupling is 1.28 eV, against 1.59 eV without it. Its band edges weren't searched for again with spin–orbit coupling, so its gap with that may be too wide."], "on_the_method": {"known_error": "On compounds with a large volume per atom in our tests, it missed measured formation enthalpies by 0.06 eV per atom and volumes by 1.7% on average. Its competing phases and elements may have used any of our builds. Put on one zero, their energies agreed within 0.13 meV per atom in nine of ten, but about one magnetic run in fifty ended in another state."}}, "run_times": {"relaxation_and_ground_state": ["The learned potential PET-OMat, first guess at the structure, which DFT may not use (8 atoms): 9 s on 4 vCPUs (AMD EPYC).", "Our DFT code, r²SCAN+rVV10 single point, 2 runs (8 atoms): 23 s (32 k-points, spin-polarised) and 24 s (140 k-points) on 4 vCPUs (Intel Xeon).", "Our DFT code, r²SCAN+rVV10 relaxation (8 atoms, 32 k-points, 5 steps): 19 s on 4 vCPUs (Intel Xeon).", "Our DFT code, r²SCAN+rVV10 single point with band energies (8 atoms, 32 k-points, bands at 96 k-points): 11 s on 16 vCPUs (Intel Xeon).", "Our DFT code, r²SCAN+rVV10 single point with band energies (8 atoms, 32 k-points, bands at 21 k-points): 22 s on 4 vCPUs (Intel Xeon)."]}}